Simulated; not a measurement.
{"formula": "C4H9FNO3P", "space_group": "P2_12_12_1", "property": "effective masses", "method": {"name": "r²SCAN+rVV10 without spin–orbit coupling or phonons, as the bare bands' conductivity masses, averaged over each edge's carriers at 300 K", "program": "The DFT code and BoltzTraP2 26.3.1"}, "notes": ["A carrier's mass is the harmonic mean over directions.", "The distance to the next band is the least at one k-point, among the states within 0.1 eV of the edge.", "A density-of-states mass gives the effective density of states at 300 K, and can lie under the conductivity mass where a band isn't parabolic.", "The remaining notes are on the crystal's structure and ground state.", "In a crystal of molecules, the gap in r²SCAN+rVV10 was typically 35 to 45% narrower than by G₀W₀ in our tests."], "caution": "Some of these results are doubtful; see the notes after them.", "values": {"electron_mass_mₑ": 1.0, "electron_masses_by_direction_mₑ": {"along c": 0.96, "along b": 1.1, "along a": 1.1}, "electron_density_of_states_mass_mₑ": 1.0, "effective_density_of_conduction_states_at_300_K_per_cm3": 2.6e+19, "conduction_bottom_at": "Γ", "distance_to_the_next_conduction_band_eV": 0.47, "hole_mass_mₑ": 19, "hole_masses_by_direction_mₑ": {"along b": 12, "along c": 23, "along a": 27}, "hole_density_of_states_mass_mₑ": 14, "effective_density_of_valence_states_at_300_K_per_cm3": 1.3e+21, "valence_top_at": "Γ", "distance_to_the_next_valence_band_eV": 0.0}, "structure": {"cell": {"a": 6.713, "b": 8.546, "c": 10.969}, "sites": [["C", "4a", 0.0019, 0.0546, 0.4995], ["C", "4a", 0.0387, 0.4586, 0.2628], ["C", "4a", 0.179, 0.5944, 0.0775], ["C", "4a", 0.2191, 0.4813, 0.182], ["H", "4a", -0.004, 0.5699, 0.304], ["H", "4a", 0.0322, 0.1493, 0.5637], ["H", "4a", 0.0718, 0.3754, 0.3351], ["H", "4a", 0.0724, 0.6567, 0.592], ["H", "4a", 0.1568, 0.7104, 0.1172], ["H", "4a", 0.1893, 0.749, 0.7101], ["H", "4a", 0.1609, 0.471, 0.7379], ["H", "4a", 0.1984, 0.2713, 0.0756], ["H", "4a", 0.1905, 0.3977, 0.5183], ["P", "4a", 0.2222, 0.0075, 0.4076], ["O", "4a", 0.1248, 0.8932, 0.3059], ["O", "4a", 0.1357, 0.0914, 0.9792], ["O", "4a", 0.2046, 0.8442, 0.8506], ["N", "4a", 0.2083, 0.6733, 0.6367], ["F", "4a", 0.0458, 0.4205, 0.9294]], "relaxed_in": "r²SCAN+rVV10", "starting_structure": "a measured one from the Crystallography Open Database"}, "ground_state": {"method": "r²SCAN+rVV10", "program": "dft", "energy_above_hull_meV_per_atom": 175, "magnetic_order": "none"}, "notes_on_the_results": {"on_the_method": {"known_error": "We have no test on crystals of molecules or on bands as narrow as its holes', whose masses depend strongly on the functional, and whose real carriers often hop as small polarons."}}, "run_times": {"this_property": ["r²SCAN+rVV10 single point with band energies, 5 runs (76 atoms, 24 k-points): from 39 s (bands at 24 k-points) to 4.8 min (bands at 320 k-points) on 16 vCPUs (Intel Xeon), summing to 14 min.", "BoltzTraP2, band interpolation and Boltzmann transport (76 atoms, 10 bands, 325 irreducible k-points): 3 s on 4 vCPUs (AMD EPYC).", "Together these used 3.6 vCPU-hours."]}}